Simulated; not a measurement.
{"formula": "TlAgBe2F6", "space_group": "C2/c", "property": "relaxed structure and formation energy", "method": {"name": "r²SCAN", "program": "our DFT code", "known_error": "On oxides and halides in our tests, it missed measured formation enthalpies by 0.07 eV per atom and volumes by 1% on average. Its competing phases and elements may have used any of our builds. Put on one zero, their energies agreed within 0.13 meV per atom in nine of ten, but about one magnetic run in fifty ended in another state."}, "notes": ["A learned potential took the relaxation's first steps, and DFT finished it. No distortion of lower symmetry was looked for, except any that an order of spins or orbitals brings, so the crystal may be unstable against one.", "The values with spin–orbit coupling rest on a further run, with no atom moved. All the others leave it out. In our tests on six compounds, our DFT code and VASP differed by 0.01 eV per atom on average in the coupling's effect on the formation energy.", "The hull is built from a list of measured and predicted phases of these elements, in the same method. Most of those were relaxed by a learned potential and then loosely by DFT, which in a few left the potential's cell as it was.", "In our tests the cohesive energies of 22 transition metals missed by 0.4 eV per atom on average, and a compound carries its elements' errors in proportion.", "Without spin–orbit coupling, which lowers free atoms of Tl, Pb, Bi and Po, the cohesive energy is too high.", "A label such as F1 counts that element's sites, in the structure's order.", "The formation energy is relative to hcp Tl, fcc Ag, hcp Be and F₂ molecules.", "Our list of phases has no other structure of this formula, so none was compared.", "r²SCAN puts Cu's and Ag's filled d levels too high, so such a compound's gap is typically 1 to 2 eV too narrow, and can close.", "With spin–orbit coupling a gap in r²SCAN is usually too narrow, so it needn't be nearer the real one than the gap without."], "structure": {"cell": {"a": 10.432, "b": 11.461, "c": 4.733, "beta": 93.05}, "sites": [["Tl", "4e", 0, 0.1206, 0.25], ["Ag", "4e", 0, 0.6898, 0.25], ["Be", "8f", 0.2137, 0.4262, 0.2456], ["F", "8f", 0.1282, 0.3258, 0.1457], ["F", "8f", 0.1438, 0.0993, 0.7619], ["F", "8f", 0.1791, 0.4609, 0.5586]], "relaxed_in": "r²SCAN", "before_relaxation": {"source": "a calculated one from the Alexandria database", "space_group": "C2/c", "cell": {"a": 10.614, "b": 11.894, "c": 4.832, "beta": 94.23}, "sites": [["Tl", "4e", 0, 0.123, 0.25], ["Ag", "4e", 0, 0.6803, 0.25], ["Be", "8f", 0.2139, 0.4281, 0.2307], ["F", "8f", 0.1306, 0.3271, 0.1365], ["F", "8f", 0.1442, 0.0939, 0.7652], ["F", "8f", 0.1765, 0.4657, 0.5337]]}}, "values": {"formation_energy_eV_per_atom": -2.72, "energy_above_hull_meV_per_atom": 24, "cohesive_energy_eV_per_atom": 4.5, "band_gap_eV": 4.07, "gap_is_direct": false, "least_direct_gap_eV": 4.1, "density_g_per_cm3": 5.22, "volume_Å3_per_atom": 14.13, "magnetic_order": "none", "formation_energy_with_spin_orbit_eV_per_atom": -2.699, "band_gap_with_spin_orbit_eV": 3.93, "least_direct_gap_with_spin_orbit_eV": 3.94, "dimensions_of_bonding": 3, "is_polar": false, "nearest_neighbours_Å": {"Be–F": 1.52, "Ag–F": 2.25, "Tl–F": 2.76}, "neighbours": {"Tl": "8 F at 2.76 to 2.93 Å and 2 Ag at 3.21 Å [distorted TlF₈ cube]", "Ag": "6 F (2 at 2.25, 2 at 2.73 and 2 at 2.84 Å, the nearest two 171° apart) and 2 Tl at 3.21 Å [2 more F at 3.23 Å]", "Be": "4 F (2 at 1.52, 1 at 1.59 and 1 at 1.60 Å) [BeF₄ tetrahedron, angles 105 to 114°]", "F1": "1 Be at 1.52 Å, 1 Ag at 2.25 Å and 1 Tl at 2.76 Å", "F2": "1 Be at 1.52 Å, 3 Tl (1 at 2.79, 1 at 2.83 and 1 at 2.93 Å) and 1 Ag at 2.84 Å", "F3": "2 Be at 1.59 and 1.60 Å (131° apart) and 1 Ag at 2.73 Å"}, "shortest_distances_of_other_pairs_Å": {"Be–Be": 2.91, "Ag–Be": 3.42, "Tl–Tl": 3.64, "Tl–Be": 3.72}, "lowest_mixture_of_other_formulas": [{"formula": "TlBeF3", "space_group": "Pnma", "share_of_atoms": 0.5, "formation_energy_eV_per_atom": -2.912, "structure_is_from": "Alexandria"}, {"formula": "Ag2BeF4", "space_group": "Pnma", "share_of_atoms": 0.35, "formation_energy_eV_per_atom": -2.177, "structure_is_by_analogy": true}, {"formula": "BeF2", "space_group": "P3_121", "share_of_atoms": 0.15, "formation_energy_eV_per_atom": -3.503, "structure_is_from": "the Materials Project"}], "energy_above_that_mixture_meV_per_atom": 24}, "notes_on_the_results": {"notes": ["Through its 8 F, Tl shares faces with 2 Tl and 2 Ag, edges with 2 Tl and 1 Ag, and corners with 8 Be. Through its 6 F, Ag shares faces with 2 Tl, an edge with 1 Tl, and corners with 8 Be. Through its 4 F, Be shares corners with 4 Tl, 4 Ag and 2 Be (Be–F–Be 131°).", "No moments survive from a start with parallel spins.", "The band gap is indirect, from the zone-boundary point k = (0, 1, 0) to a point near k = (0.5, 0, 0). The least direct gap lies at a point near k = (0.5, 0, 0). Here k is in the reciprocal axes of the conventional cell."]}, "run_times": {"relaxation_and_ground_state": ["The learned potential PET-MAD, first guess at the structure, which DFT may not use (20 atoms): 18 s on 4 vCPUs (Intel Xeon).", "Our DFT code, r²SCAN single point, 2 runs (20 atoms): 13 s (24 k-points) and 20 s (30 k-points, spin-polarised) on 4 vCPUs (Intel Xeon).", "Our DFT code, r²SCAN relaxation, 2 runs (20 atoms): 13 s (144 k-points, 2 steps) and 18 s (30 k-points, 9 steps) on 16 vCPUs (Intel Xeon).", "Our DFT code, r²SCAN single point with band energies (20 atoms, 30 k-points, bands at 79 k-points): 16 s on 16 vCPUs (Intel Xeon).", "Our DFT code, r²SCAN single point with band energies (20 atoms, 30 k-points, bands at 23 k-points): 25 s on 4 vCPUs (Intel Xeon).", "Our DFT code, r²SCAN+SOC single point with band energies, 2 runs (20 atoms, 24 k-points): 12 s (with a search for the band edges over many further k-points) and 24 s (bands at 13 k-points) on 16 vCPUs (Intel Xeon).", "Together these used 27 vCPU-minutes."]}}